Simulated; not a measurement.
{"formula": "C11H11F5O3S", "space_group": "P-1", "property": "effective masses", "method": {"name": "r²SCAN+rVV10 without spin–orbit coupling or phonons, as the bare bands' conductivity masses, averaged over each edge's carriers at 300 K", "program": "The DFT code and BoltzTraP2 26.3.1"}, "notes": ["A carrier's mass is the harmonic mean over directions.", "The distance to the next band is the least at one k-point, among the states within 0.1 eV of the edge.", "A density-of-states mass gives the effective density of states at 300 K, and can lie under the conductivity mass where a band isn't parabolic.", "Values are capped at 50 mₑ. A heavier mass is only rough, and the interpolation's noise can make it far too light.", "Coordinates of k are in the reciprocal axes of the conventional cell.", "The remaining notes are on the crystal's structure and ground state.", "In a crystal of molecules, the gap in r²SCAN+rVV10 was typically 35 to 45% narrower than by G₀W₀ in our tests."], "caution": "Some of these results are doubtful; see the notes after them.", "values": {"electron_mass_mₑ": 20, "electron_masses_by_direction_mₑ": {"at 10° from c": 8.2, "at 12° from the normal to the bc plane": 41, "at 5° from the normal to the ac plane": "over 50"}, "electron_density_of_states_mass_mₑ": 12, "effective_density_of_conduction_states_at_300_K_per_cm3": 1.1e+21, "conduction_bottom_at": "Γ", "distance_to_the_next_conduction_band_eV": 0.01, "hole_mass_mₑ": 6.8, "hole_masses_by_direction_mₑ": {"at 2° from c": 2.8, "at 3° from the normal to the bc plane": 13, "at 8° from the normal to the ac plane": "over 50"}, "hole_density_of_states_mass_mₑ": 7.5, "effective_density_of_valence_states_at_300_K_per_cm3": 5.2e+20, "valence_top_at": "zone-boundary point k = (0, 0.5, 0)", "distance_to_the_next_valence_band_eV": 0.29}, "structure": {"cell": {"a": 8.321, "b": 8.816, "c": 8.826, "alpha": 101.34, "beta": 111.59, "gamma": 95.76}, "sites": [["C", "2i", -0.0051, 0.0177, 0.254], ["C", "2i", 0.0265, 0.1459, 0.1978], ["C", "2i", 0.0968, 0.212, 0.6703], ["C", "2i", 0.1387, 0.07, 0.7129], ["C", "2i", 0.2055, 0.3095, 0.6299], ["C", "2i", 0.2046, 0.1782, 0.1938], ["C", "2i", 0.2994, 0.0327, 0.7126], ["C", "2i", 0.3631, 0.268, 0.6285], ["C", "2i", 0.3743, 0.6673, 0.4122], ["C", "2i", 0.4096, 0.1292, 0.6712], ["C", "2i", 0.3977, 0.3137, 0.1081], ["H", "2i", 0.0257, 0.7552, 0.3304], ["H", "2i", 0.1119, 0.965, 0.2834], ["H", "2i", 0.1704, 0.4172, 0.597], ["H", "2i", 0.2877, 0.6653, 0.2839], ["H", "2i", 0.3419, 0.9274, 0.7438], ["H", "2i", 0.32, 0.5735, 0.4529], ["H", "2i", 0.3916, 0.4014, 0.0362], ["H", "2i", 0.393, 0.7813, 0.4982], ["H", "2i", 0.4207, 0.2045, 0.0442], ["H", "2i", 0.5, 0.3574, 0.2344], ["H", "2i", 0.4691, 0.9056, 0.3273], ["O", "2i", 0.2276, 0.2881, 0.1162], ["O", "2i", 0.319, 0.1062, 0.2556], ["O", "2i", 0.4598, 0.367, 0.5832], ["S", "2i", 0.1297, 0.7288, 0.8702], ["F", "2i", 0.0159, 0.4294, 0.219], ["F", "2i", 0.1061, 0.7386, 0.0434], ["F", "2i", 0.1682, 0.7072, 0.7011], ["F", "2i", 0.2711, 0.618, 0.9306], ["F", "2i", 0.2909, 0.8751, 0.9628]], "relaxed_in": "r²SCAN+rVV10", "starting_structure": "a measured one from the Crystallography Open Database"}, "ground_state": {"method": "r²SCAN+rVV10", "program": "dft", "energy_above_hull_meV_per_atom": 351, "magnetic_order": "none"}, "notes_on_the_results": {"notes": ["The conduction band comes within 0.02 eV of its bottom at the zone-boundary point k = (0, 0.5, 0) too.", "Electrons, whose edge lies at Γ: 8.23 mₑ at 10° from c, 41.2 at 12° from the normal to the bc plane and 160 at 5° from the normal to the ac plane, with a harmonic mean of 19.7. Their band comes within 0.02 eV of that edge at the zone-boundary point k = (0, 0.5, 0), where the gap counts as direct. Their density-of-states mass, with all bands and valleys, is 12.5 mₑ. At the edge's own wavevector, the next band lies 0.18 eV higher. Among the states within 0.1 eV of the edge, that vertical distance falls to about 0.01 eV.", "Holes, whose edge lies at the zone-boundary point k = (0, 0.5, 0): 2.83 mₑ at 2° from c, 13.3 at 3° from the normal to the bc plane and 85 at 8° from the normal to the ac plane, with a harmonic mean of 6.82. Their density-of-states mass, with all bands and valleys, is 7.53 mₑ. At the edge's own wavevector, the next band lies 0.47 eV lower. Among the states within 0.1 eV of the edge, that vertical distance falls to about 0.29 eV.", "HSE06 puts the valence top at Γ, so the holes' masses may differ from these.", "The remaining notes are on the crystal's structure and ground state.", "Its volume ends 5% smaller than in the measured structure from which it began. The calculation leaves out thermal and zero-point expansion."], "on_the_method": {"known_error": "We have no test on crystals of molecules or on bands as narrow as its electrons' and holes', whose masses depend strongly on the functional, and whose real carriers often hop as small polarons."}}, "run_times": {"this_property": ["r²SCAN+rVV10 single point with band energies, 5 runs (62 atoms, 18 k-points): from 5 s (bands at 2 k-points) to 85 s (bands at 320 k-points) on 16 vCPUs, summing to 4.1 min.", "BoltzTraP2, band interpolation and Boltzmann transport (62 atoms, 4 bands, 316 irreducible k-points): 4 s on 4 vCPUs (AMD EPYC).", "Together these used 66 vCPU-minutes."]}}